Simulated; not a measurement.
{"formula": "Cs3IO5", "space_group": "Cmcm", "property": "point defect", "of": {"defect": "interstitial O"}, "method": {"name": "r²SCAN supercell at one k-point, searched from several starting structures in PBEsol, relaxed in VASP, given its energies by single points in our DFT code, corrected for its size, and set against HSE06's band edges", "program": "VASP 6.6.1 for the supercells' structures, with our DFT code for their energies, our DFT code for the band edges and the permittivity, and pydefect 0.10.1 for the correction", "known_error": "This sort of defect wasn't checked systematically, but donors' levels deeper than 0.1 eV were 0.4 eV from measured ones on average, and anion vacancies' 0.6 eV, and localised holes were up to 0.8 eV too deep; formation energies were 0.5 eV off for Schottky and Frenkel pairs, nearly all in halides, and a like calculation of neutral oxygen vacancies was 0.8 eV off. All those tests but the oxygen vacancies' had VASP's energies for the supercells, and not our DFT code's. The cells weren't relaxed again in our DFT code, which would usually change the energies only slightly."}, "notes": ["Charges from +2 to −2 were calculated, in a supercell of 54 atoms whose images lie 9.7 Å apart. There, at one mean-value k-point, away from Γ, VASP relaxed 16 defect structures with PBEsol, and then, with r²SCAN, the best at each charge that the defect held. A relaxation stops, often at its first step in the second functional, once it is predicted to gain under 4 meV more in the first or 8 meV in the second, and that gain is counted. One that runs out of steps may have up to 50 meV left. The size correction (after Kumagai and Oba) uses a static permittivity of 7.9 to 9.3 by axis.", "The remaining notes are on the crystal's structure and ground state.", "The gap in r²SCAN is typically 20 to 30% too narrow, by our tests."], "caution": "Some of these results are doubtful; see the notes after them.", "structure": {"cell": {"a": 9.696, "b": 8.817, "c": 9.321}, "sites": [["Cs", "4c", 0, 0.2008, 0.25], ["Cs", "8e", 0.2711, 0, 0], ["I", "4c", 0, 0.7415, 0.25], ["O", "4c", 0, 0.5339, 0.25], ["O", "8f", 0, 0.1685, 0.5722], ["O", "8g", 0.1921, 0.7481, 0.25]], "relaxed_in": "r²SCAN", "starting_structure": "a calculated one from the Materials Cloud three-dimensional crystals database, as copied in the data set Massive Atomic Diversity"}, "values": {"host_band_gap_eV": 3.98, "stable_charges": null, "transition_levels": [{"charges": "+1/0", "above_valence_band_eV": null, "below_conduction_band_eV": null}, {"charges": "0/-1", "above_valence_band_eV": null, "below_conduction_band_eV": null}, {"charges": "-1/-2", "above_valence_band_eV": 2.6, "below_conduction_band_eV": 1.37, "kind": "hole localised at the defect"}], "formation_energy_with_fermi_level_at_valence_band_top_eV": {"+1": 0.5, "0": null, "-1": 3.23, "-2": 5.83}, "formation_energy_with_fermi_level_in_mid_gap_eV": null, "growth_for_these_energies": {"chemical_potentials_from_elements_at_0_K_eV": {"O": -0.89}, "in_equilibrium_with": ["solid Cs₅IO₆ (structure by analogy)", "solid CsI from the Materials Project"]}, "unpaired_electrons": {"+1": 1, "0": 0, "-1": 1, "-2": 0}}, "ground_state": {"method": "r²SCAN", "program": "our DFT code", "energy_above_hull_meV_per_atom": 0, "magnetic_order": "none"}, "notes_on_the_results": {"notes": ["Aligned by the mean electrostatic potential, HSE06's valence-band top lies 0.86 eV below r²SCAN's, and its conduction-band bottom 0.34 eV above r²SCAN's, whose gap is 2.77 eV with the supercell's settings. These values leave out spin–orbit coupling, which hardly changes the ground state's gap. Unless it is said below, a deep level stays put while those edges move, so its depth changes by that edge's shift.", "The formation energies and levels are from single points in our DFT code with r²SCAN, at the same k-point, on the structures that VASP relaxed: the perfect cell's and the defect's at charges of +2, +1, 0, −1 and −2, and also as the trapped hole distorts it. The elements' energies are our DFT code's too, as the chemical potentials are. The structures, the spins, the orbitals that decide which states count and the relaxation that follows a capture are VASP's. So are r²SCAN's own gap and band edges above, and the energy by which the perfect crystal traps a carrier, which therefore compares only roughly with the energies here.", "The charges' crossing (+1/−2) lies 1.78 eV above the valence-band top. At the level (−1/−2) the hole is localised on a pair of O that were 2.69 Å apart. Its energy is taken from the orbital that it empties, in the distorted cell with that orbital filled, since r²SCAN would spread it out, and moves with the valence-band top from r²SCAN to HSE06.", "At a charge of −2, it has 1 I at 1.88 Å and 1 Cs at 2.62 Å, and 2 O atoms have moved 0.9 Å away from it. At a charge of +1, with one unpaired electron and 92% of the atoms' spin on two O, it has 1 O at 1.35 Å. At a charge of −1 the defect has the localised hole. It is shared by two O, which close from 2.69 to 2.37 Å and hold 47% and 44% of its orbital.", "By these energies the crystal can't form from I₂ and O₂ at 1000 K and 1 bar (−1.06 eV for I and −1.10 eV for O), so the growth that needs the least of those gases is taken, whether or not it is the best. From its element at 0 K, whatever else that would form, it costs 0.89 eV less.", "The following capture's numbers are only for information, and aren't settled, since the energy of one of its two charges isn't. At a charge of +1 the defect can capture an electron from the conduction-band bottom, which frees 2.50 eV. The atoms then move, by 4.4 amu^½ Å in mass-weighted distance, and give 1.13 eV to phonons, so the emission peaks at 1.38 eV. Of that relaxation, 0.42 eV is the correction for the cell's size, mostly for the ions' polarisation beyond it. The motion and its forces are only those within the cell. By the forces that set off that motion, the phonons' mean energy is 66 meV, and so the Huang–Rhys factor is 17. That makes the band 0.64 eV wide at half its height in the cold, and 0.69 eV at 300 K. The two states' parabolas cross 0.42 eV up, which is the classical barrier to capture without light. Any error in HSE06's gap passes into these energies. This capture is at the level (+1/0), 1.47 eV above the valence-band top and 2.50 eV below the conduction-band bottom. That isn't among the levels above, since the state at a charge of 0 misses being stable by 0.11 eV where it comes nearest. In that state, it has 1 O at 1.44 Å.", "The closed shell at a charge of 0 came out unstable beside a stable open one, from whose structure it wasn't started. So a lower form or spin of it may have been missed, and its energy and levels aren't settled. That charge may be the lowest in mid-gap, so the energy there isn't settled. By this method a hole also traps itself in the perfect crystal, by 0.91 eV, so no more than the rest of its depth binds it to the defect.", "These numbers aren't settled, and are only for information. The charges that came out stable are +1, −1 and −2. With the Fermi level at the valence-band top, the formation energy came out at 1.97 eV at a charge of 0. Counted from the valence-band top, the runs put the level (+1/−1) at 1.37 eV. In mid-gap the formation energy came out at 1.24 eV.", "With the Fermi level less than 1.06 eV below the conduction-band bottom its energy is below zero, so it would form until it had pushed the Fermi level back.", "By this method, the last electron at a charge of −2 is bound hardly more deeply, if at all, than one that traps itself in the perfect crystal, which gains 1.52 eV with its self-interaction avoided. So it may belong or pass to the host, and that charge may not be stable. Each charge's spin was chosen at a k-point that splits degenerate levels, and in PBEsol unless another came close there, so a higher one may be the true one. Only its likeliest places were calculated, so a lower one may have been missed. Only the nearest neighbours are listed, so longer bonds may be left out. HSE06 often makes so wide a gap too narrow, by a few tenths of an eV or, in the widest, by over 2 eV, so levels may lie further from one edge or both than is given, and one just inside the true gap may be missed. The edges' error also passes into the formation energies of charged states, and of those with a shallow or localised carrier."]}, "run_times": {"this_property": ["Our DFT code, r²SCAN single point (18 atoms, 32 k-points): 17 s on 4 vCPUs (AMD EPYC).", "Our DFT code, HSE06 single point (18 atoms, 32 k-points): 71 s on 16 vCPUs (AMD EPYC).", "Our DFT code, r²SCAN single point with band energies (18 atoms, 64 k-points, bands at 4 k-points): 28 s on 4 vCPUs (AMD EPYC).", "Our DFT code, r²SCAN DFPT Γ-point phonons, permittivity and Born charges with their ground state (18 atoms, 36 k-points, further k-points of its own for the field's response): 55 s on 16 vCPUs (Intel Xeon).", "pydefect, finite-size charge corrections, 26 runs: 2 to 6 s each on 4 vCPUs, summing to 67 s.", "Our DFT code, r²SCAN single point, 7 runs (1 k-point): from 14 s (54 atoms) to 68 s (55 atoms, spin-polarised, charged cell) on 4 vCPUs (Intel Xeon), summing to 3.5 min.", "Our DFT code, r²SCAN single point with band energies (18 atoms, 64 k-points, bands at 13 k-points): 23 s on 4 vCPUs (Intel Xeon).", "Its runs, timed or not, include those on the perfect crystal, and any on an element, but not those behind its hull of competing phases."]}}